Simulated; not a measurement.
{"formula": "SnNb5Se8", "space_group": "C2/m", "property": "relaxed structure and formation energy", "method": {"name": "r²SCAN", "program": "dft", "known_error": "On compounds other than oxides and halides in our tests, it missed measured formation enthalpies by 0.06 eV per atom and volumes by 1.6% on average. Its competing phases and elements may have used one too. Put on one zero, their energies agreed within 0.13 meV per atom in nine of ten, but about one magnetic run in fifty ended in another state."}, "notes": ["A learned potential took the relaxation's first steps, and DFT finished it. No distortion of lower symmetry was looked for, except any that an order of spins or orbitals brings, so the crystal may be unstable against one.", "The values with spin–orbit coupling rest on a further run, with no atom moved. All the others leave it out.", "The hull is built from a list of measured and predicted phases of these elements, in the same method. Most of those were relaxed by a learned potential and then loosely by DFT, which in a few left the potential's cell as it was.", "In our tests the cohesive energies of 22 transition metals missed by 0.4 eV per atom on average, and a compound carries its elements' errors in proportion.", "The states at the Fermi level are averaged over about 0.1 eV.", "A label such as Nb1 counts that element's sites, in the structure's order.", "The formation energy is relative to grey Sn, bcc Nb and trigonal Se.", "Our list of phases has no other structure of this formula, so none was compared."], "values": {"formation_energy_eV_per_atom": -0.854, "energy_above_hull_meV_per_atom": 115, "cohesive_energy_eV_per_atom": 4.83, "band_gap_eV": 0.0, "states_at_fermi_level_per_eV_per_atom": 0.37, "unenhanced_sommerfeld_coefficient_mJ_per_K2_per_mol_of_atoms": 0.87, "density_g_per_cm3": 6.87, "volume_Å3_per_atom": 20.99, "magnetic_order": "none", "formation_energy_with_spin_orbit_eV_per_atom": -0.852, "band_gap_with_spin_orbit_eV": 0.0, "states_at_fermi_level_with_spin_orbit_per_eV_per_atom": 0.37, "dimensions_of_bonding": 3, "is_polar": false, "nearest_neighbours_Å": {"Nb–Se": 2.52, "Sn–Se": 3.28}, "neighbours": {"Sn": "10 Se (4 at 3.28, 2 at 3.36 and 4 at 3.44 Å) and 2 Sn at 3.45 Å", "Nb1": "6 Se at 2.65 Å and 6 Nb (4 at 3.13 and 2 at 3.45 Å) [NbSe₆ octahedron, angles 78 to 102°]", "Nb2": "6 Se at 2.52 to 2.96 Å and 5 Nb (2 at 3.13, 1 at 3.43 and 2 at 3.45 Å) [NbSe₆ octahedron, uneven bonds, angles 77 to 109°]", "Nb3": "6 Se at 2.54 to 2.80 Å and 5 Nb (2 at 3.02, 1 at 3.43 and 2 at 3.45 Å) [NbSe₆ octahedron, uneven bonds, angles 77 to 108°]", "Se1": "4 Nb (1 at 2.52, 2 at 2.65 and 1 at 2.80 Å) and 1 Sn at 3.36 Å", "Se2": "5 Nb (2 at 2.72, 2 at 2.77 and 1 at 2.96 Å)", "Se3 and Se4": "3 Nb at 2.54 to 2.65 Å and 2 Sn at 3.28 to 3.44 Å"}, "lowest_mixture_of_other_formulas": [{"formula": "Nb5Se8", "space_group": "P6_3/mmc", "share_of_atoms": 0.929, "formation_energy_eV_per_atom": -1.043, "structure_is_by_analogy": true}, {"formula": "Sn", "share_of_atoms": 0.071}], "energy_above_that_mixture_meV_per_atom": 115}, "structure": {"cell": {"a": 18.653, "b": 3.451, "c": 9.376, "beta": 103.19}, "sites": [["Sn", "2a", 0, 0, 0], ["Nb", "2d", 0, 0.5, 0.5], ["Nb", "4i", 0.1404, 0, 0.5015], ["Nb", "4i", 0.2128, 0, 0.8722], ["Se", "4i", 0.0691, 0, 0.6992], ["Se", "4i", 0.2597, 0, 0.3402], ["Se", "4i", 0.3493, 0, 0.9908], ["Se", "4i", 0.4146, 0, 0.6904]], "relaxed_in": "r²SCAN", "before_relaxation": {"source": "a calculated one from the Materials Project", "space_group": "C2/m", "cell": {"a": 18.699, "b": 3.459, "c": 9.413, "beta": 103.27}, "sites": [["Sn", "2a", 0, 0, 0], ["Nb", "2d", 0, 0.5, 0.5], ["Nb", "4i", 0.1398, 0, 0.4981], ["Nb", "4i", 0.2126, 0, 0.8696], ["Se", "4i", 0.0698, 0, 0.6999], ["Se", "4i", 0.2594, 0, 0.3425], ["Se", "4i", 0.3501, 0, 0.9921], ["Se", "4i", 0.4166, 0, 0.6957]]}}, "notes_on_the_results": {"notes": ["Through its 10 Se, Sn shares faces with 2 Sn and 2 Nb, edges with 6 Nb, and corners with 14 Nb. Through its 6 Se, Nb1 shares edges with 4 Sn and 6 Nb, and corners with 4 Nb (Nb–Se–Nb 131°). Through its 6 Se, Nb2 shares a face with 1 Nb, edges with 1 Sn and 6 Nb, and corners with 3 Sn and 4 Nb (Nb–Se–Nb 125 to 131°). Through its 6 Se, Nb3 shares faces with 1 Sn and 1 Nb, edges with 4 Nb, and corners with 4 Sn and 6 Nb (Nb–Se–Nb 125 to 131°).", "The relaxed crystal is itself among the listed phases, one from the Materials Project, and the Materials Project or the COD lists a sample in its space group.", "Weak moments appear on a coarse mesh of k-points, but the finest leaves only a net 0.14 μB in its cell of 14 atoms, which counts as a trace."]}, "run_times": {"relaxation_and_ground_state": ["r²SCAN single point, 2 runs (14 atoms): 16 s (120 k-points, light settings) and 21 s (40 k-points, spin-polarised) on 4 vCPUs (AMD EPYC).", "r²SCAN single point, 8 runs (spin-polarised, light settings): from 10 s (14 atoms, 120 k-points) to 63 s (28 atoms, 60 k-points) on 16 vCPUs, summing to 3.8 min.", "r²SCAN relaxation, 3 runs (14 atoms): from 31 s (360 k-points, 6 steps) to 2.6 min (360 k-points, spin-polarised, 6 steps) on 16 vCPUs (AMD EPYC), summing to 3.9 min.", "r²SCAN single point with band energies (14 atoms, 192 k-points, bands at 231 k-points): 28 s on 16 vCPUs (AMD EPYC).", "r²SCAN single point with density of states (14 atoms, 60 k-points, 480-point k-mesh for the density of states): 14 s on 16 vCPUs (AMD EPYC).", "r²SCAN+SOC single point with density of states (14 atoms, 60 k-points, 480-point k-mesh for the density of states): 52 s on 16 vCPUs (AMD EPYC).", "Together these used 2.5 vCPU-hours."]}}